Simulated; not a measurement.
{"material": "amorphous SiO₂/largely crystalline HfO₂ with an oxide layer of 75% Nd and 25% Dy", "family": "dipole layers between amorphous silica and largely crystalline hafnia", "design": {"dopant": "Dy", "codopant": "Nd", "share": 75}, "added_cations_1e14_per_cm2": {"Dy": 1.81, "Nd": 5.44}, "method": "Learned potentials made this structure. NEP89 quenched the two films, and PET-MAD relaxed them, and then, with every mass set to 25 u, melted the middle of the stack at 5000 K, held it at 3200 K for 4.5 ps, cooled it to 1400 K in 9 ps and then to 100 K, and relaxed it. r²SCAN in our DFT code at 500 eV (PAW, Γ point, dipole correction) then relaxed it for up to 12 steps, towards 0.12 eV/Å. Atoms tagged 0 stayed where the potentials put them, and those tagged 2 moved as one body. The undoped stacks' and crystalline oxides' values were calculated beforehand in our DFT code, with the same PAW files. A threshold shift is the vacuum step of a blank, which is the same stack with a layer of HfO₂, less this stack's. The learned potential is poor for open 4f shells, so it melted Y in place of Dy, and only the DFT relaxation tells the two apart. There Dy is trivalent, with its 4f electrons held in the core, so their levels are left out of the gap. The learned potential is poor for open 4f shells, so it melted La in place of Nd, and only the DFT relaxation tells the two apart. There Nd is trivalent, with its 4f electrons held in the core, so their levels are left out of the gap.", "check_against_measurements": "This method missed its check: for six elements, differences between mean shifts were 0.32 V off, where 0.25 was allowed and predicting no change gives 0.44. That supports a large change's direction, and not its size. The other quantities are unchecked. Measured with Dy alone, in other stacks: about −0.25 V from a 1 nm cap, of which an unknown share reached the interface (Van Elshocht et al., Journal of Vacuum Science and Technology B 27, 209, 2009). No measured shift was compared for Nd.", "limits": "There is no silicon channel, gate metal or fixed charge, and the layer was put at the interface by hand. The potentials have no explicit long-range electrostatics. PET-MAD's energies favour large dipoles more than r²SCAN's do, so it probably exaggerates differences between layers. The slab's free faces can set its gap. The melt's height is fixed by an assumed volume for each oxide, which the added thickness mostly repeats.", "note": "This is one small glass. Its step scatters from glass to glass by 0.6 to 1.2 V, depending on the layer, so only the mean of many is a prediction. A state's shares are as our DFT code divides it among the atoms, and another division would give other shares.", "caution": "Some of these results are doubtful; see the notes after them.", "zero_of_the_shifts": "The blank only adds HfO₂ to HfO₂, which should shift nothing, yet its vacuum step lies 0.26 ± 0.05 V from that of the stack with no layer, for an unknown cause. So the zero of these shifts is unsure by about that much, and those from the blank were mostly more negative than the measured ones.", "threshold_shift_of_all_cells_V": {"mean": -0.584, "standard_error": 0.072, "cells": 128, "mean_from_the_stack_with_no_layer": -0.319}, "r2SCAN": {"vacuum_step_hafnia_less_silica_eV": -1.924, "slab_gap_eV": 3.617, "highest_filled_state_shares": {"O": 0.95, "Si": 0.04, "Hf": 0.0, "Nd": 0.0, "Dy": 0.0}, "lowest_empty_state_shares": {"O": 0.4, "Si": 0.0, "Hf": 0.59, "Nd": 0.01, "Dy": 0.0}, "threshold_shift_V": 0.658, "largest_force_left_eV_per_angstrom": 0.101, "dopants": {"Dy": {"effective_coordination_number": 5.58, "oxygen_bond_angstrom": 2.287, "share_of_its_oxygens_on_Si": 1.0, "share_of_its_oxygens_on_Hf": 0.0}, "Nd": {"effective_coordination_number": 6.27, "oxygen_bond_angstrom": 2.469, "share_of_its_oxygens_on_Si": 0.72, "share_of_its_oxygens_on_Hf": 0.38}}, "Si_O_Si_bridges": 37, "oxygens_on_one_Si": 22, "O_O_bonds": 0}, "structure_from_the_learned_potentials": {"cell_angstrom": [10.5, 10.5, 29.0], "elements": "O O Si O O O O O O Si Si O Si Si Si O O O Si O O O Si O O O Si Si O O Si O O O Si O Si O O Si O O O O O Si O Si O Si Si O O Si Si Si O O O O O Si O O O O Si Si O O O O Hf O O Hf Hf O O Hf O O O Hf O O O O O O O O O Hf O O O Hf Hf O O Hf O Hf O O Hf O Hf O Hf O O O Hf O Hf Hf O O O O O Hf Hf O Hf Hf Hf Hf O O O O O O Hf O O O O Hf O O O Nd O Nd O Nd O Dy Nd O O Dy O Nd O O O O Nd O", "tags": "01111011100000101111101111100001011011100010001001100011011011101101010121122121111122211211222211222111122221212111122222112112111111221122222211111111111111111111", "positions_angstrom": [[4.499, 5.243, 7.886], [2.02, 2.419, 9.478], [3.992, 6.915, 14.224], [4.11, 9.635, 11.912], [7.784, 10.098, 14.331], [5.368, 9.921, 7.716], [9.657, 4.802, 13.975], [10.076, 3.144, 9.553], [0.08, 6.027, 10.081], [0.792, 3.009, 8.537], [7.914, 2.068, 6.262], [8.447, 5.785, 8.396], [2.76, 0.124, 5.522], [0.438, 2.083, 5.752], [9.103, 6.378, 9.723], [2.792, 8.955, 5.109], [1.703, 0.079, 11.084], [8.528, 7.9, 9.943], [8.273, 8.455, 11.453], [8.303, 5.52, 10.945], [7.682, 9.952, 11.56], [0.823, 3.657, 5.367], [2.872, 9.398, 10.952], [5.808, 1.146, 9.719], [5.99, 2.198, 12.072], [5.801, 6.024, 10.223], [2.682, 6.408, 11.546], [3.788, 9.513, 7.91], [1.086, 4.467, 7.818], [6.609, 2.054, 5.257], [2.963, 7.455, 5.939], [3.243, 5.666, 10.212], [4.731, 3.863, 5.632], [8.555, 2.784, 12.132], [4.608, 5.147, 9.51], [4.02, 1.155, 5.104], [10.074, 3.614, 15.044], [9.08, 3.937, 16.347], [9.62, 8.39, 12.317], [8.201, 5.135, 6.939], [9.337, 1.757, 5.509], [6.716, 5.608, 6.37], [2.743, 9.789, 16.077], [8.079, 3.522, 6.966], [2.84, 0.066, 7.141], [6.01, 0.874, 8.132], [7.018, 7.468, 12.106], [5.057, 2.26, 5.79], [9.622, 5.495, 6.168], [7.131, 3.167, 12.766], [5.079, 2.215, 10.708], [3.342, 8.028, 7.417], [1.396, 0.926, 5.062], [5.08, 5.308, 6.357], [8.945, 9.204, 15.12], [6.823, 5.946, 11.47], [7.493, 1.018, 7.453], [8.783, 7.579, 15.08], [2.177, 7.951, 11.272], [1.676, 6.366, 5.956], [3.948, 6.575, 12.613], [4.266, 9.725, 15.54], [1.506, 5.601, 12.298], [4.261, 6.503, 5.559], [3.424, 9.526, 9.458], [6.6, 4.771, 12.593], [0.707, 5.04, 6.306], [2.053, 1.71, 10.94], [0.707, 1.94, 7.334], [3.635, 1.819, 11.299], [5.08, 1.998, 7.403], [4.885, 0.502, 14.692], [9.07, 4.713, 22.399], [5.567, 10.293, 20.312], [7.187, 10.473, 18.347], [3.819, 2.126, 23.505], [7.319, 2.127, 23.507], [5.364, 2.286, 19.604], [5.568, 6.075, 23.88], [3.774, 1.067, 19.905], [2.107, 2.27, 19.945], [5.489, 9.516, 16.592], [9.084, 7.534, 20.028], [5.555, 9.031, 18.594], [0.315, 8.849, 22.123], [9.072, 3.271, 23.929], [3.818, 8.848, 22.12], [2.56, 6.548, 14.877], [7.401, 2.584, 18.174], [3.823, 6.127, 21.921], [5.561, 7.513, 20.037], [0.327, 7.906, 18.218], [7.313, 8.847, 22.122], [9.063, 9.961, 22.406], [7.317, 6.129, 21.921], [9.064, 0.827, 23.879], [9.076, 2.302, 20.01], [9.068, 9.027, 18.501], [5.566, 9.965, 22.409], [7.323, 3.598, 22.113], [2.068, 3.268, 23.923], [0.296, 1.144, 19.802], [2.838, 2.574, 17.177], [2.142, 8.955, 18.574], [0.56, 10.413, 18.205], [0.319, 6.129, 21.92], [5.571, 4.715, 22.398], [5.568, 0.83, 23.886], [0.316, 7.372, 23.509], [9.113, 10.266, 20.158], [3.817, 7.373, 23.509], [7.325, 5.178, 18.131], [9.063, 8.517, 23.934], [0.242, 2.499, 18.15], [0.317, 6.452, 19.786], [5.595, 5.008, 20.187], [9.109, 3.786, 18.49], [0.317, 2.125, 23.503], [2.067, 6.073, 23.876], [3.821, 3.597, 22.111], [2.067, 0.826, 23.876], [0.315, 0.878, 21.92], [8.92, 9.853, 16.609], [7.283, 1.246, 19.818], [7.314, 7.372, 23.51], [3.785, 10.308, 18.442], [1.938, 3.736, 18.562], [2.067, 9.96, 22.404], [7.334, 6.467, 19.787], [3.83, 6.352, 19.758], [2.089, 7.511, 20.026], [2.022, 10.2, 20.289], [9.022, 5.0, 20.189], [7.34, 7.922, 18.265], [3.825, 0.878, 21.922], [2.067, 8.516, 23.932], [5.71, 3.893, 18.389], [4.481, 8.479, 14.422], [7.314, 0.878, 21.923], [0.319, 3.598, 22.109], [5.564, 8.52, 23.938], [2.071, 4.712, 22.398], [9.067, 6.075, 23.878], [5.57, 3.273, 23.924], [4.99, 3.637, 9.97], [9.714, 0.638, 12.644], [5.572, 3.591, 16.436], [3.479, 4.163, 15.561], [10.428, 9.646, 14.524], [7.312, 5.281, 15.353], [5.088, 5.93, 14.916], [10.279, 4.215, 11.409], [0.351, 7.074, 13.856], [9.846, 2.015, 14.685], [1.153, 3.652, 15.428], [5.873, 9.87, 12.93], [3.828, 7.772, 18.225], [1.079, 1.051, 16.176], [7.074, 2.989, 14.361], [0.351, 5.049, 18.314], [3.767, 4.874, 18.202], [0.997, 2.328, 11.995], [6.92, 1.169, 16.078], [2.11, 4.992, 20.255]]}, "structure_after_r2SCAN": {"cell_angstrom": [10.5, 10.5, 29.0], "elements": "O O Si O O O O O O Si Si O Si Si Si O O O Si O O O Si O O O Si Si O O Si O O O Si O Si O O Si O O O O O Si O Si O Si Si O O Si Si Si O O O O O Si O O O O Si Si O O O O Hf O O Hf Hf O O Hf O O O Hf O O O O O O O O O Hf O O O Hf Hf O O Hf O Hf O O Hf O Hf O Hf O O O Hf O Hf Hf O O O O O Hf Hf O Hf Hf Hf Hf O O O O O O Hf O O O O Hf O O O Nd O Nd O Nd O Dy Nd O O Dy O Nd O O O O Nd O", "tags": "01111011100000101111101111100001011011100010001001100011011011101101010121122121111122211211222211222111122221212111122222112112111111221122222211111111111111111111", "positions_angstrom": [[4.499, 5.243, 7.886], [2.074, 2.456, 9.445], [4.181, 7.301, 14.081], [4.269, 9.804, 11.803], [8.01, 10.325, 14.12], [5.368, 9.921, 7.716], [9.838, 5.013, 13.865], [10.118, 3.151, 9.594], [0.208, 6.043, 9.967], [0.792, 3.009, 8.537], [7.914, 2.068, 6.262], [8.447, 5.785, 8.396], [2.76, 0.124, 5.522], [0.438, 2.083, 5.752], [9.23, 6.424, 9.634], [2.792, 8.955, 5.109], [1.813, 0.211, 11.145], [8.729, 7.974, 9.808], [8.497, 8.58, 11.302], [8.448, 5.636, 10.911], [7.995, 10.114, 11.373], [0.823, 3.657, 5.367], [2.961, 9.516, 10.97], [5.822, 1.177, 9.724], [6.163, 2.303, 12.001], [5.928, 6.127, 10.162], [2.815, 6.546, 11.542], [3.788, 9.513, 7.91], [1.086, 4.467, 7.818], [6.609, 2.054, 5.257], [2.963, 7.455, 5.939], [3.363, 5.787, 10.215], [4.731, 3.863, 5.632], [8.704, 2.888, 12.132], [4.709, 5.246, 9.498], [4.02, 1.155, 5.104], [10.242, 3.894, 14.997], [9.181, 4.232, 16.234], [9.83, 8.482, 12.174], [8.201, 5.135, 6.939], [9.337, 1.757, 5.509], [6.716, 5.608, 6.37], [2.977, 10.455, 15.57], [8.079, 3.522, 6.966], [2.84, 0.066, 7.141], [6.01, 0.874, 8.132], [7.201, 7.642, 11.957], [5.057, 2.26, 5.79], [9.622, 5.495, 6.168], [7.279, 3.303, 12.728], [5.175, 2.333, 10.68], [3.342, 8.028, 7.417], [1.396, 0.926, 5.062], [5.08, 5.308, 6.357], [9.096, 9.381, 14.97], [6.968, 6.095, 11.399], [7.493, 1.018, 7.453], [8.915, 7.766, 14.944], [2.256, 8.088, 11.35], [1.676, 6.366, 5.956], [4.129, 6.78, 12.527], [4.503, 10.16, 15.222], [1.652, 5.728, 12.295], [4.261, 6.503, 5.559], [3.386, 9.555, 9.438], [6.748, 4.92, 12.552], [0.707, 5.04, 6.306], [2.162, 1.835, 10.937], [0.707, 1.94, 7.334], [3.734, 2.009, 11.319], [5.08, 1.998, 7.403], [5.329, 0.823, 14.41], [9.079, 5.08, 22.249], [5.558, 10.648, 20.138], [7.255, 10.783, 18.218], [3.827, 2.493, 23.354], [7.327, 2.494, 23.356], [5.393, 2.633, 19.472], [5.576, 6.442, 23.729], [3.776, 1.445, 19.716], [2.098, 2.623, 19.879], [5.554, 9.928, 16.451], [9.061, 7.877, 19.893], [5.533, 9.381, 18.435], [0.323, 9.217, 21.973], [9.08, 3.638, 23.778], [3.827, 9.216, 21.97], [2.724, 7.01, 14.749], [7.411, 2.905, 17.993], [3.831, 6.494, 21.77], [5.55, 7.872, 19.891], [0.328, 8.258, 18.136], [7.321, 9.215, 21.971], [9.072, 10.329, 22.256], [7.325, 6.496, 21.77], [9.072, 1.194, 23.728], [9.077, 2.643, 19.852], [9.025, 9.345, 18.375], [5.575, 10.332, 22.259], [7.331, 3.966, 21.962], [2.076, 3.636, 23.772], [0.307, 1.48, 19.646], [3.022, 2.898, 17.251], [2.116, 9.288, 18.534], [0.653, 10.782, 18.021], [0.327, 6.497, 21.769], [5.58, 5.082, 22.247], [5.576, 1.197, 23.735], [0.324, 7.739, 23.359], [9.152, 10.606, 20.015], [3.825, 7.74, 23.359], [7.377, 5.496, 17.989], [9.071, 8.884, 23.783], [0.294, 2.851, 18.041], [0.302, 6.795, 19.655], [5.606, 5.358, 20.019], [9.13, 4.123, 18.343], [0.325, 2.493, 23.352], [2.075, 6.44, 23.725], [3.829, 3.964, 21.96], [2.075, 1.194, 23.726], [0.323, 1.245, 21.769], [8.92, 10.05, 16.448], [7.288, 1.598, 19.657], [7.322, 7.74, 23.36], [3.74, 10.645, 18.275], [1.947, 4.072, 18.48], [2.075, 10.328, 22.254], [7.323, 6.799, 19.633], [3.838, 6.713, 19.616], [2.092, 7.853, 19.947], [2.024, 10.56, 20.166], [9.036, 5.353, 20.056], [7.311, 8.245, 18.13], [3.833, 1.245, 21.771], [2.075, 8.883, 23.781], [5.757, 4.221, 18.219], [4.726, 8.841, 14.217], [7.322, 1.246, 21.772], [0.327, 3.966, 21.958], [5.572, 8.887, 23.788], [2.079, 5.08, 22.247], [9.076, 6.442, 23.727], [5.578, 3.64, 23.774], [5.129, 3.744, 9.945], [9.92, 0.79, 12.596], [5.617, 4.103, 16.272], [3.531, 4.84, 15.687], [10.584, 9.804, 14.418], [7.374, 5.436, 15.183], [5.233, 6.337, 14.844], [10.408, 4.339, 11.404], [0.48, 7.272, 13.734], [10.126, 2.276, 14.664], [1.301, 4.025, 15.502], [6.129, 10.227, 12.626], [3.799, 8.128, 18.085], [1.378, 1.49, 16.116], [7.237, 3.164, 14.327], [0.364, 5.405, 18.194], [3.767, 5.287, 18.047], [1.117, 2.473, 11.984], [7.161, 1.279, 15.898], [2.132, 5.347, 20.12]]}, "notes_on_the_results": {"known_limit": "Where our DFT code holds a lanthanide's 4f shell in the core, it uses pslibrary's PAW files with an added f projector. That projector was set by agreement with VASP, so a repeat in VASP isn't wholly independent. "}, "run_times": ["melt and quench of 2 cells with the learned potential PET-MAD, 64 runs (164 atoms): 2,217 to 6,336 s each on 4 vCPUs (AMD EPYC, Intel Xeon).", "r²SCAN relaxation in our DFT code, 128 runs (164 atoms): 153 to 1,060 s each on 16 vCPUs (AMD EPYC, Intel Xeon).", "HSE06 single point in our DFT code, 4 runs (164 atoms): 430 to 1,171 s each on 16 vCPUs (AMD EPYC, Intel Xeon)."]}